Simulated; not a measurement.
{"step": "Ir(CH2CHCH2)2(CH2CCH2)* → Ir(CH2CHCH2)2* + CH2CCH2*", "face": "Ir(211)", "about": "Part of a network of reactions for the thermal atomic layer deposition of Ir on itself. The slab was cut from the crystal at rev-vdW-DF2's lattice (a = 3.859 Å), and is 8.5 Å thick, with its lowest 50% of atoms held. It has (111) terraces three atoms wide, between (100) steps. In rev-vdW-DF2's tests of this slab with Cl, CO and an adatom, a finer k-mesh than the energies' moved an energy of adsorption by up to 0.008 eV (0.4%), a wider cell (where the site was the same) by 0.009 eV (0.5%), and more held layers by 0.02 eV (1.2%), where the percentages are of those energies' mean size.", "method": "Plane-wave PAW DFT in our DFT code. rev-vdW-DF2 made the structures and vibrations, from starts that learned potentials proposed, and r²SCAN+rVV10, optB88-vdW and RPBE are single points on those structures. optB88-vdW is close kin to rev-vdW-DF2, so their agreement shows little, and RPBE has no dispersion, so it binds large fragments too weakly. A star marks what is adsorbed. Each fragment is alone in its cell on a clean face, where a film that grows is crowded and rough. Energies are electronic, with no zero-point energy unless they say so. The slab is Ir120, with its lowest 60 atoms held, in a cell of 1.82 nm² by 25 Å, with a dipole correction. Its k-mesh is 2×2 shifted for structures and 2×2 shifted for energies, which are extrapolated from a Gaussian smearing of 0.2 eV. Each energy had a search for lower electronic states. rev-vdW-DF2's also tested for a magnet, and the other methods have spin only where it found one. Wavenumbers are with the slab held still, so by the reduced mass the stretch of a bond to one of its atoms is too low, by up to about half where that atom is much the lighter. Reactants and products are each at their lowest found, and apart, from runs that aren't among those timed here. Atoms count as bonded within 1.22 times the sum of their covalent radii plus 0.1 Å, and hollows of different stacking aren't told apart.", "search": "The learned potential PET-MAD began 32 scans, and refined the lowest, which it also tried at 24 other places. Another learned potential climbed from 32 copies of the lowest tops. DFT tried 2 of the lowest paths, and a lower one may exist. Moves between sites and conformers are taken to be faster than the step. One calculator jumped between all these structures, which is the likely cause of any warning on its trajectory's energy.", "known_errors": ["Against 15 barriers of small molecules on Ru, Rh, Ir and NiAl, derived from measurements (three are those of functionals that match molecular beams, one of them RPBE), the mean absolute error was 0.41 eV (46% of the mean size) in rev-vdW-DF2, 0.50 (55%) in r²SCAN+rVV10, 0.35 (39%) in optB88-vdW and 0.16 (18%) in RPBE. On average rev-vdW-DF2 put the 7 from the gas 0.56 eV (77%) too low, the 5 splittings on the surface 0.29 eV (31%) too low and the 3 recombinations 0.28 eV (22%) too high. In rev-vdW-DF2, 29 differences between them of over 0.2 eV (0.87 on average) were 58% off, and 86% had the right sign. So rev-vdW-DF2 missed our pass mark (0.2 eV and 25%, with differences under 50% off and 85% right in sign). RPBE met it. Trends between faces are barely tested. No measured case had a halogen, a precursor or a large ligand, or was on Mo or a silicide.", "In all 26 whole reactions that were checked against tabulated enthalpies (of metal halides, carbonyls and RuO₄), all four methods put the way from the gaseous precursor to the film too far uphill, by a mean 1.6 to 1.9 eV a molecule (47% to 57% of the mean size). Their spread doesn't show this error, and how it's shared among the steps is unknown.", "A random 162 steps were searched again on PET-MAD alone, about three times as hard and from another seed. In rev-vdW-DF2 its top was over 0.1 eV lower (about 14% of a typical barrier) in 24, and that much higher in 11. Only 10 of the lower ones were converged saddles that lead to the products, and those were at most 0.5 eV lower.", "As a test of the program alone, VASP made r²SCAN+rVV10 single points on the same structures for 1099 steps of smaller fragments without spin. Its barriers differed from our DFT code's by a mean 0.004 eV (0.6% of their mean size), and by at most 0.03."], "outcome": "The top is a saddle that was converged on DFT's forces, with a negative curvature along its mode. DFT relaxations from its two sides gave the structures before and after it. Those could stop at 0.05 eV/Å, so either may be a shelf and no true minimum.", "top_above_the_reactants_eV": {"rev-vdW-DF2": 0.1, "r²SCAN+rVV10": 0.07, "optB88-vdW": 0.09, "RPBE": -0.03, "range": "0.13 eV, of values near zero (0.03 eV without RPBE)"}, "reaction_energy_eV": {"rev-vdW-DF2": -0.45, "r²SCAN+rVV10": -0.53, "optB88-vdW": -0.47, "RPBE": -0.67, "range": "0.22 eV, 42% of their mean size (0.08 eV without RPBE)", "signs": "agree"}, "rates": {"about": "By transition-state theory, at kT/h over the highest in free energy of the top and the two sides, with no tunnelling, diffusion or count of equivalent paths. Where two fragments meet, a constant is per site, and is to be multiplied by both coverages. The adsorbate's atoms vibrate harmonically on a rigid slab, with imaginary modes and those under 50 cm⁻¹ raised to that, which understates the entropy of what is loosely bound.", "°C": [200, 300, 400], "forward": {"rev-vdW-DF2_zero_point_change_to_the_top_eV": -0.01, "rev-vdW-DF2_prefactor_over_the_top_at_300_°C_per_s": "8.3e+12", "log10_rate_constant_per_s": {"rev-vdW-DF2": [11.9, 12.1, 12.3], "r²SCAN+rVV10": [12.3, 12.4, 12.5], "optB88-vdW": [12.0, 12.2, 12.3], "RPBE": [13.0, 13.1, 13.1], "range": [1.1, 1.0, 0.8], "range_without_RPBE": [0.4, 0.3, 0.2]}}, "backward": {"rev-vdW-DF2_zero_point_change_to_the_top_eV": -0.03, "rev-vdW-DF2_prefactor_over_the_top_at_300_°C_per_s": "3.4e+12", "log10_rate_constant_per_s": {"rev-vdW-DF2": [7.0, 8.0, 8.7], "r²SCAN+rVV10": [6.4, 7.5, 8.3], "optB88-vdW": [6.9, 7.9, 8.6], "RPBE": [5.7, 7.0, 7.9], "range": [1.3, 1.0, 0.8], "range_without_RPBE": [0.6, 0.5, 0.4]}}}, "in_rev-vdW-DF2": {"apart": {"Ir(CH2CHCH2)2(CH2CCH2)*": "Ir to 5 Ir; C to 1 Ir (×5); C to 2 Ir", "Ir(CH2CHCH2)2*": "Ir to 5 Ir; C to 1 Ir (×3)", "CH2CCH2*": "C to 1 Ir (×2); C to 2 Ir"}, "along_the_path": {"before": {"eV_against_the_top_on_the_structures_mesh": -0.1, "parting_Ir1–C22_Å": 2.22, "bonded": "Ir to 5 Ir; C to 1 Ir (×5); C to 2 Ir"}, "top": {"eV_against_the_top_on_the_structures_mesh": 0.0, "parting_Ir1–C22_Å": 2.39, "bonded": "Ir to 5 Ir; C to 1 Ir (×5); C to 2 Ir"}, "after": {"eV_against_the_top_on_the_structures_mesh": -0.4, "parting_Ir1–C22_Å": 2.93, "bonded": "Ir to 5 Ir; C to 1 Ir (×6); C to 2 Ir"}}, "at_the_top": {"bonds_to_the_slab_Å": {"Ir1–Ir(s)": [2.66, 2.67, 2.72, 2.73, 2.81], "C5–Ir(s)": [2.19], "C7–Ir(s)": [2.09], "C10–Ir(s)": [2.11], "C13–Ir(s)": [2.17], "C18–Ir(s)": [2.15], "C21–Ir(s)": [2.04, 2.29]}, "own_bonds_Å": {"Ir1–C2": 2.12, "C2–C5": 1.49, "C5–C7": 1.49, "C10–C13": 1.49, "Ir1–C15": 2.14, "C13–C15": 1.48, "C18–C21": 1.44, "Ir1–C22": 2.39, "C21–C22": 1.49}, "bader_charge_e": -0.43, "bader_charges_e": {"Ir1": 0.29, "C2": -0.09, "C5": -0.09, "C7": -0.13, "C10": -0.13, "C13": -0.09, "C15": -0.1, "C18": -0.12, "C21": -0.21, "C22": -0.15}, "work_function_eV": {"clean": 5.53, "with_it": 4.78}, "d_band_centre_of_the_bonded_atoms_when_clean_eV": -2.02, "largest_move_of_a_slab_atom_Å": 0.14, "wavenumbers_cm-1": "25i 75 85 99 104 125 135 181 194 208 217 226 306 343 351 362 398 401 421 481 493 538 545 580 617 627 641 696 703 724 833 844 852 904 912 913 964 977 987 1014 1023 1025 1055 1072 1086 1111 1144 1162 1165 1207 1281 1295 1363 1369 1376 1389 1395 1414 2896 2913 2917 2929 2933 2942 2947 2959 2973 2994 3000 3006 3037 3057", "structure_Å": "Ir1 0.00 0.00 0.90; C2 -0.50 1.65 2.13; H3 -0.22 1.39 3.17; H4 0.11 2.50 1.78; C5 -1.95 1.93 2.01; H6 -2.59 1.28 2.63; C7 -2.39 3.35 1.97; H8 -3.26 3.57 2.61; H9 -1.59 4.08 2.14; C10 -0.93 -3.69 1.96; H11 0.17 -3.77 2.04; H12 -1.44 -4.42 2.61; C13 -1.43 -2.30 2.12; H14 -2.45 -2.25 2.53; C15 -0.53 -1.21 2.59; H16 -1.03 -0.56 3.33; H17 0.42 -1.59 2.99; C18 4.18 1.72 2.13; H19 3.63 2.31 2.88; H20 5.26 1.68 2.30; C21 3.51 0.59 1.54; C22 2.13 0.20 1.96; H23 1.80 0.82 2.80; H24 2.14 -0.87 2.21; Ir(s) -0.29 1.44 -1.39; Ir(s) 0.26 -1.30 -1.42; Ir(s) 2.08 0.50 -0.67; Ir(s) -2.50 0.99 0.10; Ir(s) -1.96 -1.73 0.09; Ir(s) -3.15 3.61 0.04; Ir(s) -1.50 -4.39 0.05; Ir(s) 3.94 2.31 0.07; Ir(s) 4.51 -0.42 0.08"}}, "notes": ["Whatever has over nine atoms other than H is in a wider cell than the rest. Each energy is taken against its own cell's clean slab."], "run_times": ["a search for a fragment's poses with the learned potential PET-MAD (144 atoms): 1,935 s on 16 vCPUs (Intel Xeon).", "a search for a step's saddles with the learned potential PET-MAD (144 atoms): 684 s on 16 vCPUs (AMD EPYC).", "rev-vdW-DF2 search for a saddle and its ends in our DFT code, with the learned potential PET-MAD choosing the steps, 2 runs (144 atoms): 935 to 5,972 s each on 16 vCPUs (Intel Xeon).", "rev-vdW-DF2 relaxation of a slab in our DFT code (120 atoms): 117 s on 16 vCPUs (AMD EPYC).", "rev-vdW-DF2 single point on a slab in our DFT code, with a search for lower electronic states, 3 runs (120 to 144 atoms): 74 to 692 s each on 16 vCPUs (AMD EPYC, Intel Xeon).", "r²SCAN+rVV10 single point on a slab in our DFT code, with a search for lower electronic states, 2 runs (120 to 144 atoms): 265 to 294 s each on 16 vCPUs (AMD EPYC).", "optB88-vdW single point on a slab in our DFT code, with a search for lower electronic states, 2 runs (120 to 144 atoms): 106 to 301 s each on 16 vCPUs (AMD EPYC, Intel Xeon).", "RPBE single point on a slab in our DFT code, with a search for lower electronic states, 2 runs (120 to 144 atoms): 81 to 104 s each on 16 vCPUs (AMD EPYC, Intel Xeon).", "searches for saddles and their ends with a learned potential, and not DFT (144 atoms): 49 s on one shared H100.", "rev-vdW-DF2 force constants of an adsorbate by finite differences in our DFT code, 4 runs (144 atoms): 1,780 to 2,773 s each on 16 vCPUs (AMD EPYC, Intel Xeon)."]}